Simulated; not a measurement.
{"material": "amorphous B₃₄Y₃₀Si₁₉Al₁₇ oxynitride with 5% N", "nominal_atomic_percent": {"Al": 6.65, "B": 13.3, "N": 3.04, "O": 57.83, "Si": 7.43, "Y": 11.74}, "how_its_cells_were_made": "The learned potential PET-MAD-S 1.6 cooled 6 melts of about 100 atoms (starting temperature 3500 to 4300 K) at 97 to 120 K/ps, with its pressure corrected to DFT's, to 45% of their starting temperature, and then to 300 K in a few ps. VASP, in r²SCAN+rVV10 without spin, then relaxed each glass's atoms and volume at 0 K. Springs kept the hot anions from pairing. So fast a quench leaves more disorder than a real glass has, and the composition may really crystallise or unmix.", "caution": "Some of these results are doubtful; see the notes after them.", "cell": "Number 3 of 6. One cell's values scatter about the glass's.", "atoms_in_the_cell": {"Al": 7, "B": 13, "N": 3, "O": 56, "Si": 7, "Y": 11}, "structure": {"method": "A learned potential's quench, last relaxed in r²SCAN+rVV10 by our DFT code.", "cubic_cell_side_angstrom": 10.481, "positions_angstrom": {"Al": [[0.42, 8.28, 10.34], [6.92, 7.19, 8.18], [2.29, 7.14, 4.68], [6.84, 5.49, 0.36], [5.79, 2.47, 2.08], [9.93, 10.35, 8.01], [8.52, 9.7, 2.95]], "B": [[5.09, 3.73, 10.3], [8.54, 0.94, 0.83], [6.27, 5.2, 6.02], [6.77, 0.78, 4.07], [7.84, 4.53, 2.66], [3.34, 0.62, 9.18], [0.17, 8.09, 3.32], [8.53, 5.09, 5.02], [4.91, 6.46, 4.24], [0.85, 9.45, 5.77], [1.92, 5.12, 6.82], [1.49, 3.57, 2.16], [4.77, 8.52, 5.06]], "N": [[7.78, 5.74, 1.88], [0.9, 2.46, 1.84], [10.33, 4.64, 9.7]], "O": [[9.98, 2.29, 5.51], [4.14, 2.37, 5.92], [5.01, 9.81, 5.29], [1.37, 6.04, 7.84], [7.69, 10.3, 4.38], [2.87, 1.86, 9.24], [1.44, 7.66, 3.21], [5.72, 8.71, 8.33], [5.25, 5.34, 4.95], [3.17, 10.38, 8.01], [3.73, 6.35, 3.53], [3.96, 10.4, 10.27], [10.1, 9.71, 6.34], [6.09, 0.85, 2.88], [7.82, 8.13, 6.97], [5.16, 4.86, 0.66], [0.5, 1.2, 8.24], [1.15, 3.8, 6.96], [10.35, 8.75, 8.74], [3.66, 7.91, 5.67], [3.98, 6.49, 9.09], [8.97, 0.68, 2.1], [3.34, 4.78, 7.09], [8.49, 6.12, 8.26], [1.5, 6.89, 10.26], [1.15, 8.1, 5.76], [5.75, 5.97, 7.3], [9.68, 5.03, 5.81], [9.61, 7.67, 0.81], [7.33, 0.38, 0.35], [6.35, 3.84, 6.44], [10.25, 9.41, 3.41], [8.28, 0.33, 8.13], [7.21, 3.41, 2.24], [1.56, 9.48, 0.4], [8.98, 3.46, 7.75], [6.73, 7.03, 10.0], [4.42, 2.85, 3.04], [6.5, 1.64, 5.1], [7.58, 4.26, 9.79], [2.1, 4.66, 2.49], [5.47, 2.52, 0.3], [3.06, 10.36, 2.38], [7.59, 8.49, 2.08], [9.2, 1.76, 10.45], [5.57, 7.67, 4.32], [2.38, 4.53, 10.08], [9.56, 7.2, 3.36], [1.89, 5.6, 5.47], [5.95, 1.45, 7.59], [1.69, 10.43, 5.35], [2.11, 2.28, 4.5], [8.56, 4.46, 3.84], [7.49, 5.77, 5.57], [4.97, 3.93, 8.95], [4.01, 8.25, 1.01]], "Si": [[1.24, 5.49, 9.45], [4.45, 5.26, 8.17], [8.63, 7.18, 1.99], [8.89, 4.69, 8.9], [10.05, 3.55, 6.47], [5.69, 2.39, 6.32], [3.05, 9.61, 0.99]], "Y": [[6.05, 9.03, 0.2], [0.34, 1.29, 3.71], [7.34, 2.0, 9.2], [3.24, 6.1, 1.06], [2.12, 1.66, 6.87], [6.95, 10.03, 6.66], [0.84, 2.53, 10.06], [3.31, 4.1, 4.44], [9.82, 7.36, 6.96], [3.64, 8.3, 7.88], [3.83, 0.92, 4.01]]}}, "density": {"method": "The volume that VASP's r²SCAN+rVV10 gave after the learned potential's quench.", "known_error": "It was 4% from the measured density (root mean square) in 45 oxide glasses and dense films.", "g_per_cm3": 3.52}, "thermal_conductivity": {"method": "Calculated by the harmonic theory of Allen and Feldman, in r²SCAN+rVV10 without spin, by our plane-wave PAW DFT code. That relaxed the cell's atoms again at its volume, to 0.003 eV/Å, and found its force constants by perturbation theory, at 500 eV and Γ. They were interpolated to 4×4×4 wavevectors, with the long-ranged forces of the Born charges. A mode's diffusivity sums its couplings to the others by the heat flux, and we gave that sum's delta function a Gaussian's standard deviation of 1.5 meV, which is four spacings of the lower half of the modes. The modes have Bose–Einstein statistics, and the structure is frozen at every temperature. Anharmonicity, the long free paths of sound waves, any electrons' heat and a film's interfaces are left out.", "known_error": "It usually reads low, and it failed its check on films. For about 55 bulk oxide glasses at room temperature, it gave a median 0.8 of the measured value, and 0.65 to 1.1 for eight in ten. About a quarter of those were measured as diffusivities, which we multiplied by our own heat capacities. For 19 oxide and nitride films the median was 0.8 too, but that range was 0.5 to 1.6, and it predicted the changes between one laboratory's films no better than assuming none. In–Zn and In–Ga–Zn oxides read 0.45 to 0.75, and no oxide of Hf or Zr could be checked. Other temperatures are nearly unchecked, and the cold values can be much lower still, as Si₃N₄'s was at 100 K.", "at_300_k_w_per_m_k": 0.737, "along_x_y_and_z_at_300_k_w_per_m_k": [0.735, 0.756, 0.719], "by_temperature_w_per_m_k": {"100 K": 0.392, "150 K": 0.529, "200 K": 0.623, "250 K": 0.689, "300 K": 0.737, "400 K": 0.801, "500 K": 0.84, "600 K": 0.865}}, "dielectric_response": {"method": "Perturbation theory in r²SCAN+rVV10 by our DFT code, on a shifted 2×2×2 mesh, with the ions' part from the harmonic modes at Γ. One soft mode can dominate that part in a cell.", "known_error": "These weren't themselves checked against measurements. In 356 oxide cells both constants were a median 2% above those of a method in VASP, whose static constant erred by about 25% against measured oxides. That one was 1.6 to 1.8 times too high for five of nine films with much La or Zr, and only 0.4 to 0.6 of the four highest measured constants, those of Nb₂O₅, SrTa₂O₆, LaLuO₃ and a bismuth borate.", "electronic_dielectric_constant": 3.0, "static_dielectric_constant": 8.99, "mean_born_charges_e": {"Al": 2.81, "B": 2.21, "N": -2.08, "O": -1.87, "Si": 3.18, "Y": 3.67}}, "notes_on_the_results": {"caution": ["In this cell, as last relaxed in r²SCAN+rVV10 by our DFT code, boron has only two neighbours within 2 Å at 1 of 13 sites. The learned potential's fast quench often leaves such atoms, which a real glass needn't have. In r²SCAN+rVV10, cells with them typically have a harmonic mode at 1,800 to 2,100 cm⁻¹, which cells without them lack."]}, "run_times": ["r²SCAN+rVV10 relaxation, perturbation theory with a field and Allen–Feldman sums in our DFT code (97 atoms): 374 s on 16 vCPUs (AMD EPYC)."]}